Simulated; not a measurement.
{"formula": "KNbF6", "space_group": "P4_2/mcm", "property": "relaxed structure and formation energy", "method": {"name": "r²SCAN", "program": "dft", "known_error": "On oxides and halides in our tests, it missed measured formation enthalpies by 0.07 eV per atom and volumes by 1% on average. Its competing phases and elements may have used one too. Put on one zero, their energies agreed within 0.13 meV per atom in nine of ten, but about one magnetic run in fifty ended in another state."}, "notes": ["The hull is built from a list of measured and predicted phases of these elements, in the same method. Most of those were relaxed by a learned potential and then loosely by DFT, which in a few left the potential's cell as it was.", "In our tests the cohesive energies of 22 transition metals missed by 0.4 eV per atom on average, and a compound carries its elements' errors in proportion.", "A label such as F1 counts that element's sites, in the structure's order.", "The formation energy is relative to bcc K, bcc Nb and F₂ molecules.", "The relaxed crystal is itself among the listed phases, one from the Materials Project.", "The gap of a halide in r²SCAN is typically 25 to 35% too narrow, by our tests."], "values": {"formation_energy_eV_per_atom": -3.403, "energy_above_hull_meV_per_atom": 0, "cohesive_energy_eV_per_atom": 4.97, "band_gap_eV": 6.12, "gap_is_direct": false, "least_direct_gap_eV": 6.13, "density_g_per_cm3": 3.05, "volume_Å3_per_atom": 16.74, "magnetic_order": "none", "dimensions_of_bonding": 3, "is_polar": false, "nearest_neighbours_Å": {"Nb–F": 1.9, "K–F": 2.6}, "neighbours": {"K": "8 F (4 at 2.60 and 4 at 3.02 Å) [KF₈ triangular dodecahedron]", "Nb": "6 F (4 at 1.90 and 2 at 1.91 Å) [NbF₆ octahedron]", "F1": "1 Nb at 1.91 Å and 2 K at 3.02 Å", "F2": "1 Nb at 1.90 Å and 1 K at 2.60 Å"}, "lowest_mixture_of_other_formulas": [{"formula": "K2NbF7", "space_group": "P2_1/c", "share_of_atoms": 0.625, "formation_energy_eV_per_atom": -3.384, "structure_is_from": "the Materials Project"}, {"formula": "NbF5", "space_group": "C2/m", "share_of_atoms": 0.375, "formation_energy_eV_per_atom": -3.339, "structure_is_from": "the Materials Project"}], "energy_above_that_mixture_meV_per_atom": -36}, "measured": ["Measured on KNbF6 (P-4c2): volume 16.85 Å³/atom (diffraction)."], "structure": {"cell": {"a": 5.262, "c": 9.673}, "sites": [["K", "2b", 0, 0, 0.25], ["Nb", "2c", 0.5, 0.5, 0], ["F", "4i", 0.2429, 0.2429, 0], ["F", "8o", 0.3181, 0.3181, 0.362]], "relaxed_in": "r²SCAN", "before_relaxation": {"source": "a calculated one from the Materials Project", "space_group": "P-4c2", "cell": {"a": 5.353, "c": 10.06}, "sites": [["K", "2c", 0, 0, 0], ["Nb", "2b", 0.5, 0.5, 0.25], ["F", "4e", 0.2423, 0.2423, 0.25], ["F", "8j", 0.3083, 0.3286, 0.6142]]}}, "notes_on_the_results": {"notes": ["DFT reaches this structure both by itself and after a learned potential has taken the relaxation's first steps. No distortion of lower symmetry was looked for, except any that an order of spins or orbitals brings, so the crystal may be unstable against one.", "The crystal's relaxation began in space group P-4c2 with 16 atoms in the primitive cell, and ended within 0.03 Å of the higher symmetry of space group P4_2/mcm.", "Another structure of this formula, one from the Materials Project in space group P-4c2, lies 1 meV per atom above the crystal, which counts as a tie, and has nearly the same volume.", "No moments survive from a start with parallel spins.", "The band gap is indirect, from Γ to M. The least direct gap lies at Γ."]}, "run_times": {"relaxation_and_ground_state": ["r²SCAN single point, 3 runs (16 atoms): from 10 s (150 k-points) to 26 s (36 k-points, spin-polarised) on 4 vCPUs (AMD EPYC), summing to 52 s.", "r²SCAN relaxation, 2 runs (16 atoms): 15 s (32 k-points, 5 steps) and 18 s (36 k-points, 7 steps) on 4 vCPUs (AMD EPYC).", "r²SCAN single point with band energies, 2 runs (16 atoms, 36 k-points): 7 s (bands at 12 k-points) and 13 s (bands at 44 k-points) on 4 vCPUs (AMD EPYC).", "Together these used 7.0 vCPU-minutes."]}}